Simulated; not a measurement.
{"formula": "Sc3AlO6", "space_group": "Cmc2_1", "property": "spin–orbit splittings at the band edges", "method": {"name": "r²SCAN with spin–orbit coupling", "program": "dft", "known_error": "In our tests on 11 semiconductors with no atom heavier than tellurium, r²SCAN's split-off energies were typically 5% under the measured ones (in Carrier and Wei, arXiv:cond-mat/0403409), while its gaps are usually too narrow, and its spin splittings have had only one test against measurement (Sakano et al., arXiv:1205.3005)."}, "notes": ["The bands, and so the gap, were made self-consistent with spin–orbit coupling, with no atom moved.", "Coordinates of k are in the reciprocal axes of the conventional cell.", "The remaining notes are on the crystal's structure and ground state.", "The gap in r²SCAN is typically 20 to 30% too narrow, by our tests."], "caution": "The crystal's structure or ground state is in some doubt; see the notes after the results.", "structure": {"cell": {"a": 8.264, "b": 10.385, "c": 5.065}, "sites": [["Sc", "4a", 0, 0.1003, 0], ["Sc", "8b", 0.192, 0.3962, 0.0557], ["Al", "4a", 0, 0.3023, 0.585], ["O", "4a", 0, 0.2861, 0.2408], ["O", "4a", 0, 0.4574, 0.7288], ["O", "8b", 0.1595, 0.2305, 0.7631], ["O", "8b", 0.1618, 0.0227, 0.2779]], "relaxed_in": "r²SCAN", "starting_structure": "a calculated one from the Alexandria database"}, "values": {"r²SCAN_gap_without_the_coupling_eV": 4.7, "r²SCAN_gap_with_the_coupling_eV": 4.7, "valence_top_at": "near k = (0.17, 1, 0)", "conduction_bottom_at": "zone-boundary point k = (0, 1, 0)", "valence_spin_splitting_meV": 1, "conduction_spin_splitting_meV": 0, "conduction_spin_splitting_coefficient_α_eV_Å": "under 0.05"}, "ground_state": {"method": "r²SCAN", "program": "dft", "energy_above_hull_meV_per_atom": 73, "magnetic_order": "none"}, "notes_on_the_results": {"notes": ["Without the coupling, neither edge is a threefold level that lies clear of the other bands, so no split-off energy is given.", "Spins at the valence edge: the band's two branches lie 1.3 meV apart. The edge lies 0.127 Å⁻¹ from the zone-boundary point k = (0, 1, 0), where time reversal makes them meet, and 6.4 meV higher than the band there. That is more than the splitting, so the edge has been moved by something else, and no linear coefficient describes it.", "Spins at the conduction edge: the band's two branches lie within 1 meV of each other. Near the zone-boundary point k = (0, 1, 0) they have no splitting that is linear in k, or one with a coefficient under 0.05 eV Å.", "The remaining notes are on the crystal's structure and ground state.", "The crystal lies 73 meV per atom above another structure of this formula, one from Alexandria in space group R-3."]}, "run_times": {"this_property": ["r²SCAN+SOC single point with band energies (20 atoms, 48 k-points, with a search for the band edges over many further k-points): 41 s on 16 vCPUs (AMD EPYC)."]}}